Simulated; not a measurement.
{"formula": "Sc2Se", "space_group": "Pnma", "property": "magnetic moments under pressure", "method": {"name": "r²SCAN, from cells of slightly less and more volume with the shape and atoms relaxed, at 0 K", "program": "dft", "known_error": "In our tests of r²SCAN on three strongly magnetic metals, the net moment's fall with pressure was within 12% of the measured one in two of them, but three times too small in YFe₂, and in 29 crystals whose d ln m/d ln V was 1 or more, another meta-GGA found no magnetic order in half, and typically differed by a factor of two in the rest."}, "caution": "The crystal's structure or ground state is in some doubt; see the notes after the results.", "values": {"log_moment_slope_with_log_volume": 1.31, "hydrostatic_bulk_modulus_GPa": 78.0}, "structure": {"cell": {"a": 19.612, "b": 3.682, "c": 10.243}, "sites": [["Sc", "4c", 0.0149, 0.25, 0.1134], ["Sc", "4c", 0.1112, 0.25, 0.8435], ["Sc", "4c", 0.1604, 0.25, 0.5409], ["Sc", "4c", 0.2632, 0.25, 0.2711], ["Sc", "4c", 0.3535, 0.25, 0.5846], ["Sc", "4c", 0.4673, 0.25, 0.8836], ["Se", "4c", 0.1241, 0.25, 0.2864], ["Se", "4c", 0.2388, 0.25, 0.9833], ["Se", "4c", 0.4299, 0.25, 0.1456]], "relaxed_in": "r²SCAN", "starting_structure": "a guess, made by putting other elements into another crystal's structure, and relaxing or resizing it with learned potentials"}, "ground_state": {"method": "r²SCAN", "program": "dft", "energy_above_hull_meV_per_atom": 25, "magnetic_order": "ferromagnetic", "kind_of_order_is_decided_in_this_method": false}, "notes_on_the_results": {"notes": ["With 2% less and more volume (steps of 0.02 in ln V), and the shape and atoms relaxed, in the same magnetic order, the pressure changes by +1.63 and −1.50 GPa, which is a bulk modulus of 78.0 GPa. Each 1% of volume changes a by 0.50%, b by 0.24% and c by 0.26%.", "The integral of the spin density's size, which is 0.15 μB per atom, changes by −3.28% when squeezed and by +1.98% when stretched, so d ln m/d ln V is 1.31. The net moment changes by −0.013 and +0.007 μB per formula unit.", "The remaining notes are on the crystal's structure and ground state.", "The magnetic order is undecided, since the lowest states are too close to rank with confidence. DFT often gives a metal weak moments that the real one lacks, so this one's may not be real."]}, "run_times": {"this_property": ["r²SCAN relaxation in a fixed cell, 8 runs (36 atoms, 132 k-points, spin-polarised): from 2.5 min to 11 min (both of those: 3 steps) on 16 vCPUs, summing to 55 min."]}}